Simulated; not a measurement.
{"formula": "Sr2Pd4Ga3Bi", "space_group": "P-4m2", "property": "plasma frequency and Fermi velocity", "method": {"name": "r²SCAN", "program": "The DFT code and BoltzTraP2 26.3.1", "known_error": "In our tests on 28 metals, its plasma frequencies missed the measured ones by 13% in the median and were mostly too high, most of all in the magnets Fe and FeSn, at 1.7 and 2.6 times the measured."}, "notes": ["BoltzTraP2 interpolated the bands from 252 irreducible k-points. The sums over the Fermi surface are at 300 K, without spin–orbit coupling. The plasma frequency is Drude's, unscreened. All electrons are taken to have one mean free path λ, which isn't calculated. Correlations that make electrons heavier are left out."], "values": {"plasma_frequency_eV": 4.29, "rms_fermi_velocity_1e5_m_per_s": 5.96, "resistivity_times_mean_free_path_1e-16_ohm_m2": 16.8, "lowest_plasma_frequency_eV": 2.7, "highest_plasma_frequency_eV": 4.9, "resistivity_times_mean_free_path_along_best_axis_1e-16_ohm_m2": 12.9, "resistivity_times_mean_free_path_along_worst_axis_1e-16_ohm_m2": 42.2}, "structure": {"cell": {"a": 4.511, "c": 10.451}, "sites": [["Sr", "2g", 0, 0.5, 0.2376], ["Pd", "1a", 0, 0, 0], ["Pd", "1b", 0.5, 0.5, 0], ["Pd", "2g", 0, 0.5, 0.649], ["Ga", "1c", 0.5, 0.5, 0.5], ["Ga", "2g", 0, 0.5, 0.8885], ["Bi", "1d", 0, 0, 0.5]], "relaxed_in": "r²SCAN", "starting_structure": "a calculated one from the Alexandria database"}, "ground_state": {"method": "r²SCAN", "program": "dft", "energy_above_hull_meV_per_atom": 125, "magnetic_order": "none"}, "notes_on_the_results": {"notes": ["The plasma frequency is 4.90 eV in the ab plane and 2.70 along c, with a root mean square of 4.29. On their own k-mesh, these sums have 0.42 states per eV and atom at the Fermi level.", "The resistivity times λ is 12.9 × 10⁻¹⁶ Ω m² in the ab plane and 42.2 along c, with a harmonic mean of 16.8."]}, "run_times": {"this_property": ["r²SCAN single point with band energies (10 atoms, 216 k-points, bands at 50 k-points): 2.0 min on 4 vCPUs (Intel Xeon).", "r²SCAN single point with band energies, 4 runs (10 atoms, 216 k-points): from 13 s (bands at 105 k-points) to 40 s (bands at 320 k-points) on 16 vCPUs, summing to 1.9 min.", "BoltzTraP2, band interpolation and Boltzmann transport, 3 runs (10 atoms, 8 bands): from 7 s (50 irreducible k-points) to 9 s (252 irreducible k-points) on 4 vCPUs (AMD EPYC), summing to 23 s.", "Together these used 39 vCPU-minutes."]}}